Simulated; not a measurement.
{"formula": "Ti9C2N4", "space_group": "P-3c1", "property": "relaxed structure and formation energy", "method": {"name": "r²SCAN", "program": "dft", "known_error": "On compounds other than oxides and halides in our tests, it missed measured formation enthalpies by 0.06 eV per atom and volumes by 1.6% on average. Its competing phases and elements may have used any of our builds. Put on one zero, their energies agreed within 0.13 meV per atom in nine of ten, but about one magnetic run in fifty ended in another state."}, "notes": ["A learned potential took the relaxation's first steps, and DFT finished it. No distortion of lower symmetry was looked for, except any that an order of spins or orbitals brings, so the crystal may be unstable against one.", "The hull is built from a list of measured and predicted phases of these elements, in the same method. Most of those were relaxed by a learned potential and then loosely by DFT, which in a few left the potential's cell as it was.", "In our tests the cohesive energies of 22 transition metals missed by 0.4 eV per atom on average, and a compound carries its elements' errors in proportion.", "The states at the Fermi level are averaged over about 0.1 eV.", "A label such as Ti1 counts that element's sites, in the structure's order.", "The formation energy is relative to ω-Ti (lower in r²SCAN than its usual form), graphite and N₂ molecules.", "Our list of phases has no other structure of this formula, so none was compared."], "values": {"formation_energy_eV_per_atom": -1.338, "energy_above_hull_meV_per_atom": 104, "cohesive_energy_eV_per_atom": 6.44, "band_gap_eV": 0.0, "states_at_fermi_level_per_eV_per_atom": 0.68, "unenhanced_sommerfeld_coefficient_mJ_per_K2_per_mol_of_atoms": 1.61, "density_g_per_cm3": 4.97, "volume_Å3_per_atom": 11.39, "magnetic_order": "none", "dimensions_of_bonding": 3, "is_polar": false, "nearest_neighbours_Å": {"Ti–N": 2.08, "Ti–C": 2.09}, "neighbours": {"Ti1": "2 N at 2.08 Å, 2 C at 2.16 Å and 12 Ti at 2.94 to 3.04 Å", "Ti2": "3 N (1 at 2.08, 1 at 2.12 and 1 at 2.13 Å), 1 C at 2.09 Å and 12 Ti at 2.89 to 3.10 Å", "C": "6 Ti (3 at 2.09 and 3 at 2.16 Å)", "N1": "6 Ti (3 at 2.08 and 3 at 2.12 Å)", "N2": "6 Ti (3 at 2.08 and 3 at 2.13 Å)"}, "lowest_mixture_of_other_formulas": [{"formula": "Ti6C3N2", "space_group": "C2/m", "share_of_atoms": 0.489, "formation_energy_eV_per_atom": -1.376, "structure_is_by_analogy": true}, {"formula": "Ti2N", "space_group": "P4_2/mnm", "share_of_atoms": 0.45, "formation_energy_eV_per_atom": -1.458, "structure_is_from": "the Materials Project"}, {"formula": "Ti6N5", "space_group": "C2/m", "share_of_atoms": 0.061, "formation_energy_eV_per_atom": -1.854, "structure_is_from": "Alexandria"}], "energy_above_that_mixture_meV_per_atom": 104}, "structure": {"cell": {"a": 5.211, "c": 14.526}, "sites": [["Ti", "6f", 0.3257, 0, 0.25], ["Ti", "12g", 0.0112, 0.3493, 0.5839], ["C", "4c", 0, 0, 0.1584], ["N", "4d", "1/3", "2/3", 0.1735], ["N", "4d", "1/3", "2/3", 0.4927]], "relaxed_in": "r²SCAN", "before_relaxation": {"source": "a calculated one from the Alexandria database", "space_group": "P-3c1", "cell": {"a": 5.233, "c": 14.573}, "sites": [["Ti", "6f", 0.3253, 0, 0.25], ["Ti", "12g", 0.0114, 0.3499, 0.5841], ["C", "4c", 0, 0, 0.1585], ["N", "4d", "1/3", "2/3", 0.1738], ["N", "4d", "1/3", "2/3", 0.4927]]}}, "notes_on_the_results": {"notes": ["Through its 2 C and 2 N, Ti1 shares edges with 4 Ti, and corners with 12 Ti (Ti–N/C–Ti 90 to 174°). Through its 1 C and 3 N, Ti2 shares edges with 4 Ti, and corners with 12 Ti (Ti–N/C–Ti 90 to 174°).", "Weak moments appear on a coarse mesh of k-points, but not on the finest."]}, "run_times": {"relaxation_and_ground_state": ["The learned potential PET-MAD, first guess at the structure, which DFT may not use (30 atoms): 12 s on 4 vCPUs (AMD EPYC).", "r²SCAN single point, 8 runs (30 atoms): from 19 s (144 k-points, light settings) to 13 min (144 k-points, spin-polarised, light settings) on 4 vCPUs, summing to 19 min.", "r²SCAN single point (30 atoms, 400 k-points, spin-polarised): 51 s on 16 vCPUs (AMD EPYC).", "r²SCAN single point, 2 runs (spin-polarised, light settings): 3 s (30 atoms, 144 k-points) and 10 s (60 atoms, 72 k-points) on one H100 GPU.", "r²SCAN relaxation (30 atoms, 144 k-points, spin-polarised, 6 steps): 27 s on 16 vCPUs (AMD EPYC).", "r²SCAN single point with band energies (30 atoms, 144 k-points, bands at 122 k-points): 49 s on 4 vCPUs (Intel Xeon 6975P-C).", "Together these used 1.7 vCPU-hours and 13 s of an H100."]}}